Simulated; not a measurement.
{"what": "Modifying a surface, as before an etch: N replaced by O, on bare VN(100)", "coverage": "1 exchange in the cell, which is 1.5 per nm², or 1/8 for each (1×1) cell of the unreconstructed face", "series": "The coverage changes, through 1, 2, 4, 6 and 8 in the cell.", "method": "Plane-wave PAW DFT in our DFT code, with a smooth cutoff centred on 570 eV, a shifted 4×4 mesh, a dipole correction, and Gaussian smearing of 0.2 eV, extrapolated to zero. Slabs and gases were relaxed in r²SCAN+rVV10. RPBE and rev-vdW-DF2 are single points on the r²SCAN+rVV10 structures and lattice, and of those only rev-vdW-DF2 has dispersion. The cell keeps the untreated lattice, so a modified layer can be strained. Energies have no zero-point, thermal or spin–orbit terms, and none is a barrier. Each slab's energy had a search for lower electronic states, spin-polarised ones included. Each gas is the lowest of a few shapes, in each functional's own lowest spin, which needn't be the measured ground state.", "starting_surface": "V₃₂N₃₂, over 67.0 Å². The slab was cut from the bulk crystal, with 4 atomic layers. The lowest 2 are held at the bulk's places.", "search": "Basin hopping with short anneals, on the learned potentials PET-MAD-XS and PET-MAD-S (1.6), which have no spin, tried 3,819 structures, with the added atoms on the surface, in its bonds and beneath it. The lowest structures on like materials were also tried here, first on a learned potential. The surface's own atoms could move, but none was added or lost beyond the exchange, which fixes only the net composition. A structure didn't count if a molecule had come off, if two like added atoms had bonded, if one lay among the held atoms, or if it stood over 6 Å above the starting top. DFT calculated 5 of them and relaxed 4, with PET-MAD-S choosing the optimiser's steps. The lowest in this cell needn't be the real surface's form, nor one that it can reach.", "known_errors": "This surface's values haven't been checked against measurements. On elemental metals, r²SCAN+rVV10 overbound 14 measured adatoms by a mean 12% of their bonds (0.41 eV), and RPBE erred by 5%. Against nine measured enthalpies of reactions among main-group gases, the bare electronic energies were off by a mean 2% (0.16 eV) in r²SCAN+rVV10, 8% in RPBE, 5% in rev-vdW-DF2 and 2% in HSE06. Against four of tungsten's fluorides, which also lack spin–orbit coupling, r²SCAN+rVV10 overbound by a mean 7% (0.9 eV). Removal energies haven't been checked against measurements, and aren't etch rates. They can jump by several eV between coverages, with how well the hole heals. Of about 1,600 whose remaining atoms another calculation also reached, a fifth were over 10% lower with the rest in its lowest known form. RPBE's removal energies can be far below the others'. In one test each on Si, TiN and HfO₂, relaxing the slabs in RPBE at its own volume raised them by 1, 5 and 19% (up to 0.65 eV), which closed under a fifth of that difference. A second search, twice as hard and from another seed, ended over 0.05 eV a cell above or below the first in 3 of 78 plain overlayers, and in 33 of 76 rebuilt layers. Those 33 differed by a median 3% of the mean reaction energy (0.04 eV), and four by over 10%. On the same structures and one k-point, VASP differed from our DFT code by a mean 0.7% in both 173 reaction energies (0.01 eV) and 100 removal energies (0.03 eV). ", "doubts": ["Some of these results are doubtful; see the notes after them."], "lowest_structure_in_r²SCAN+rVV10": "The added atoms lie on the surface, and break none of its back bonds.", "reaction_energies_eV (negative is downhill)": [{"reaction": "N(surface) + H₂O(g) + 1/2 H₂(g) → O(surface) + NH₃(g)", "mean_from_the_starting_surface": {"r²SCAN+rVV10": -0.89, "RPBE": -0.66, "rev-vdW-DF2": -0.67}, "methods_on_its_sign": "they agree"}, {"reaction": "N(surface) + 1/2 O₂(g) → O(surface) + 1/2 N₂(g)", "mean_from_the_starting_surface": {"r²SCAN+rVV10": -2.38, "RPBE": -2.21, "rev-vdW-DF2": -2.26}, "methods_on_its_sign": "they agree"}], "taking_off_an_atom": {"about": "The energy to take one atom of the surface into the gas, alone or with ligands from within 5 Å. PET-MAD-S ranked up to 12 unlike atoms that have enough within that reach, mostly with only their own and the nearest others, and DFT relaxed what the easiest of those left behind. That had no further search, so each value is an upper bound on its reaction's energy in this cell. A lone atom was taken from a modified site. Bonds and moves are net changes, since a like atom can drop into the hole. Only these products were tried.", "from_this_surface": [{"leaves_as": "V(g)", "its_unpaired_electrons_in_r²SCAN+rVV10": 5, "energy_eV": {"r²SCAN+rVV10": 7.29, "RPBE": 6.47, "rev-vdW-DF2": 7.65}, "methods_on_the_sign": "they agree", "bonds_cut": {"V–N": 4, "V–O": 1}, "atoms_tried": 1, "largest_move_of_the_rest_Å": 0.19, "doubts": ["Some of these results are doubtful; see the notes after them."], "notes_on_the_results": {"doubts": ["It's magnetic in r²SCAN+rVV10 (33.8 μB over all atoms) but hardly or not at all in rev-vdW-DF2, so that may be r²SCAN's known excess of magnetism.", "In r²SCAN+rVV10 the program warned of: unconfirmed state.", "In RPBE the program warned of: unconfirmed state.", "In rev-vdW-DF2 the program warned of: unconfirmed state."]}}, {"leaves_as": "NO(g)", "its_unpaired_electrons_in_r²SCAN+rVV10": 1, "energy_eV": {"r²SCAN+rVV10": 8.16, "RPBE": 5.6, "rev-vdW-DF2": 6.92}, "methods_on_the_sign": "they agree", "bonds_cut": {"V–N": 5, "V–O": 5}, "its_ligands": "It had none of its 1 ligand, and took 1 from other atoms.", "atoms_tried": 2, "largest_move_of_the_rest_Å": 0.17, "doubts": ["Some of these results are doubtful; see the notes after them."], "notes_on_the_results": {"doubts": ["It's magnetic in r²SCAN+rVV10 (35.1 μB over all atoms) but hardly or not at all in rev-vdW-DF2, so that may be r²SCAN's known excess of magnetism.", "In r²SCAN+rVV10 the program warned of: unconfirmed state.", "In RPBE the program warned of: unconfirmed state.", "In rev-vdW-DF2 the program warned of: unconfirmed state."]}}], "from_the_starting_surface": [{"leaves_as": "V(g)", "its_unpaired_electrons_in_r²SCAN+rVV10": 5, "energy_eV": {"r²SCAN+rVV10": 7.63, "RPBE": 6.79, "rev-vdW-DF2": 8.02}, "methods_on_the_sign": "they agree", "bonds_cut": {"V–N": 5}, "atoms_tried": 1, "largest_move_of_the_rest_Å": 0.19, "doubts": ["Some of these results are doubtful; see the notes after them."], "with_the_rest_in_its_lowest_known_form": {"about": "Another calculation reached a lower structure of the remaining atoms, by taking VBr₄ off the surface with added Br (4 in the cell). Getting there from this one may take several hops, which weren't calculated, or only another order of the spins.", "energy_eV": {"r²SCAN+rVV10": 7.47, "RPBE": 6.84, "rev-vdW-DF2": 8.05}, "doubts": ["Some of these results are doubtful; see the notes after them."], "notes_on_the_results": {"doubts": ["It's magnetic in r²SCAN+rVV10 (34.9 μB over all atoms) but hardly or not at all in rev-vdW-DF2, so that may be r²SCAN's known excess of magnetism.", "In r²SCAN+rVV10 the program warned of: unconfirmed state.", "In RPBE the program warned of: unconfirmed state.", "In rev-vdW-DF2 the program warned of: unconfirmed state."]}}, "notes_on_the_results": {"doubts": ["It's magnetic in r²SCAN+rVV10 (34.2 μB over all atoms) but hardly or not at all in rev-vdW-DF2, so that may be r²SCAN's known excess of magnetism.", "In r²SCAN+rVV10 the program warned of: unconfirmed state.", "In RPBE the program warned of: unconfirmed state.", "In rev-vdW-DF2 the program warned of: unconfirmed state."]}}]}, "the_modified_layer": {"about": "All in r²SCAN+rVV10, as means over each group. For the surface's own atoms, two numbers are the values before and after the modification. Bonds are judged by distance. A back bond joins two of the starting surface's atoms, other than H and terminal groups, and counts as broken once it's 25% longer or another atom has gone into it. ICOHP (more negative for a stronger covalent bond, and not a bond energy) and the bond order ICOBI come from our DFT code's own, still provisional projection, and compare only between bonds of the same elements. Bader's charges are left out where their basins are in doubt. Löwdin's depend on the projection, and show only trends.", "added_atoms": [{"atoms": "1 O, bonded to 5 V", "height_over_those_Å": 0.51, "Bader_charge_e": -1.36, "Löwdin_charge_e": -0.89, "O–V": {"length_Å": 2.176, "range_Å": [2.13, 2.21], "ICOHP_eV": -2.23, "ICOBI": 0.3}}], "lowest_and_highest_added_atom_over_the_starting_top_Å": [-0.1, -0.1], "mean_distance_to_the_nearest_like_added_atom_Å": {"O": 8.18}, "the_surface's_atoms": [{"atoms": "5 V, bonded to 1 O of the added atoms", "rise_Å": -0.02, "Bader_charge_e": [1.69, 1.69], "change_of_Löwdin_charge_e": 0.0, "size_of_the_Hirshfeld_moment_μB": [1.0, 1.05], "back_bonds_an_atom": {"before": 5.2, "kept": 4.2, "lost_in_the_exchange": 1.0}, "kept_back_bonds": {"to": "N", "length_Å": [2.038, 2.004], "ICOHP_eV": [-3.43, -3.73], "ICOBI": [0.536, 0.586]}}], "broken_back_bonds_in_the_cell": 0, "the_cell's_net_and_summed_absolute_moments_μB": {"before": [5.45, 36.8], "after": [5.37, 36.9], "note": "19.3 of that last sum lies on the held atoms at the slab's back, and not in the modified layer."}}, "levels_eV": {"work_function_before_and_after": {"r²SCAN+rVV10": [3.64, 3.51], "RPBE": [3.5, 3.39], "rev-vdW-DF2": [4.04, 3.94]}, "its_change": {"r²SCAN+rVV10": -0.13, "RPBE": -0.11, "rev-vdW-DF2": -0.1}}, "other_structures": {"others_that_r²SCAN+rVV10_relaxed_to_within_0.01_to_0.2_eV_a_cell": 0, "some_with_other_sites_or_bonds (which needn't be the next lowest)": [{"r²SCAN+rVV10_energy_above_this_one_eV_a_cell": 1.46, "added_atoms": "1 O bonded to 1 V. Broken bonds of the surface's own: 1."}]}, "structure": {"about": "Relaxed in r²SCAN+rVV10, in Cartesian Å, and without its 32 deepest atoms.", "cell": [[8.183, 0.0, 0.0], [0.0, 8.183, 0.0], [0.0, 0.0, 26.0]], "added": ["O 2.05 8.18 8.24"], "others": ["N 2.05 4.09 8.36", "N 6.14 8.18 8.36", "N 0.01 2.03 8.36", "N 4.08 2.03 8.36", "N 6.14 4.08 8.36", "N 4.07 6.16 8.35", "N 0.02 6.16 8.35", "V 6.14 6.09 8.18", "V 2.04 2.17 8.17", "V 8.18 4.09 8.14", "V 4.10 4.09 8.14", "V 8.03 0.03 8.13", "V 4.25 0.03 8.13", "V 2.05 6.02 8.10", "V 6.14 2.07 8.09", "N 2.05 6.13 6.21", "V 2.05 4.08 6.21", "N 6.14 2.05 6.20", "N 8.18 0.00 6.20", "N 4.09 0.00 6.20", "V 4.10 6.15 6.20", "V 8.17 6.15 6.20", "V 0.02 2.04 6.20", "V 4.07 2.04 6.20", "V 6.14 4.11 6.19", "N 8.18 4.09 6.19", "N 4.09 4.09 6.19", "N 2.05 2.05 6.19", "N 6.14 6.14 6.18", "V 6.14 8.17 6.18", "V 2.05 0.02 6.11"]}, "notes_on_the_results": {"doubts": ["It's magnetic in r²SCAN+rVV10 (36.9 μB over all atoms) but hardly or not at all in rev-vdW-DF2, so that may be r²SCAN's known excess of magnetism.", "In r²SCAN+rVV10 the program warned of: unconfirmed state.", "In RPBE the program warned of: unconfirmed state.", "In rev-vdW-DF2 the program warned of: unconfirmed state.", "Of the starting surface: It's magnetic in r²SCAN+rVV10 (36.8 μB over all atoms) but hardly or not at all in rev-vdW-DF2, so that may be r²SCAN's known excess of magnetism.", "Of the starting surface: In r²SCAN+rVV10 the program warned of: unconfirmed state.", "Of the starting surface: In RPBE the program warned of: unconfirmed state.", "Of the starting surface: In rev-vdW-DF2 the program warned of: unconfirmed state."]}, "run_times": ["r²SCAN+rVV10 relaxation of the starting surface in our DFT code, with other functionals' single points (64 atoms): 5,488 s on 16 vCPUs (AMD EPYC).", "r²SCAN+rVV10 relaxations of a gas in our DFT code, with other functionals' single points, 7 runs (1 to 4 atoms): 29 to 1,033 s each on 8 vCPUs (AMD EPYC).", "relaxations with the treatment undone, on the learned potential PET-MAD-S (1.6): 210 s on 32 vCPUs (AMD EPYC 9755).", "r²SCAN+rVV10 relaxations of the surfaces that products leave behind, in our DFT code, with other functionals' single points, 2 runs (63 atoms): 2,286 to 7,071 s each on 32 vCPUs (AMD EPYC, Intel Xeon 6975P-C).", "basin hopping on the learned potentials PET-MAD-XS and PET-MAD-S (1.6), 2 runs (64 atoms): 765 to 771 s each on 16 vCPUs (AMD EPYC).", "r²SCAN+rVV10 relaxations of a coverage's candidates in our DFT code, with other functionals' single points (64 atoms): 8,627 s on 32 vCPUs (AMD EPYC).", "relaxations with a learned potential, and not DFT (64 atoms): 1 s on one shared H100."]}